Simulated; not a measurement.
{"formula": "BiMg2O2(PO4)", "space_group": "Pnma", "property": "refractive index and optical absorption", "method": {"name": "r²SCAN with spin–orbit coupling, by independent particles, with the shift that would give HSE06's gap without the coupling, and without excitons, local fields or phonons", "program": "dft", "known_error": "In our tests it missed 15 measured gaps of compounds of Tl, Pb or Bi by 0.4 eV on average, mostly too low, and eight refractive indices were 4% too high."}, "notes": ["Each transition is smeared by 0.1 eV, which limits how well an onset is placed.", "The remaining notes are on the crystal's structure and ground state.", "With spin–orbit coupling a gap in r²SCAN is usually too narrow, so it needn't be nearer the real one than the gap without."], "caution": "The crystal's structure or ground state is in some doubt; see the notes after the results.", "structure": {"cell": {"a": 11.901, "b": 5.286, "c": 7.808}, "sites": [["Bi", "4c", 0.0971, 0.25, 0.0088], ["Mg", "4c", 0.4011, 0.25, 0.1906], ["Mg", "4c", 0.4058, 0.25, 0.7984], ["P", "4c", 0.1983, 0.25, 0.4823], ["O", "4c", 0.2551, 0.25, 0.3068], ["O", "4c", 0.284, 0.25, 0.6274], ["O", "8d", 0.0045, 0.5019, 0.8281], ["O", "8d", 0.1245, 0.0077, 0.4946]], "relaxed_in": "r²SCAN", "starting_structure": "a calculated one from the Materials Project"}, "values": {"refractive_index_at_long_wavelengths": 1.85, "electronic_permittivity": 3.42, "refractive_index_at_589_nm": 1.89, "refractive_index_at_589_nm_by_polarisation": {"along a": 1.83, "along b": 1.93, "along c": 1.89}, "birefringence_at_long_wavelengths": 0.083, "birefringence_at_589_nm": 0.097, "abbe_number": 33, "onset_of_direct_absorption_at_1_per_μm_eV": 4.64, "onset_above_band_gap_eV": 0.01, "onset_of_direct_absorption_at_10_per_μm_eV": 5.61, "direct_absorption_at_589_nm_per_μm": 0, "efficiency_of_an_ideal_solar_cell_0.5_μm_thick_by_direct_absorption_percent": 0.0}, "ground_state": {"method": "r²SCAN", "program": "dft", "energy_above_hull_meV_per_atom": 0, "magnetic_order": "none"}, "notes_on_the_results": {"notes": ["Every transition is moved up by 0.76 eV, which without the coupling would make the least direct gap 5.09 eV, as in HSE06. The coupling narrows r²SCAN's least direct gap by 0.44 eV, to 3.88 eV, which the shift makes 4.64 eV. It narrows r²SCAN's band gap by 0.45 eV, and the same change turns the 5.08 eV in HSE06 into 4.63 eV.", "Some polarisation reaches 1 per μm at 4.64 eV, and at 5.16 eV all of them do, a spread of 0.51 eV. By axis, it is first reached at 5.16 eV along a, 4.64 eV along b and 5.09 eV along c.", "Up to 12 eV, the mean ε₂, smoothed, has peaks of 0.71 at 4.9 eV, 3.7 at 6.0 eV, 4.5 at 8.1 eV and 2.6 at 9.2 eV.", "Without the coupling, by the same functional and shift, absorption would reach 1 per μm at 5.09 eV, which is 0.01 eV above its band gap of 5.08 eV; the spread between polarisations would be 0.60 eV; the index at 589 nm would be 1.87; the Abbe number would be 37.4; a film's efficiency would be 0.0%.", "The remaining notes are on the crystal's structure and ground state.", "The ground state's band edges weren't searched for again with spin–orbit coupling, so its gap with that may be too wide.", "Without spin–orbit coupling, a wide gap in r²SCAN of an oxide of Bi is typically within about 10% of the measured edge of absorption."]}, "run_times": {"this_property": ["r²SCAN single point (40 atoms, 24 k-points): 18 s on 4 vCPUs (AMD EPYC).", "HSE06 single point with band energies (40 atoms, 18 k-points, bands at 9 k-points): 59 s on 16 vCPUs (AMD EPYC).", "r²SCAN+SOC single point with band energies (40 atoms, 24 k-points, with a search for the band edges over many further k-points): 44 s on 16 vCPUs (AMD EPYC).", "r²SCAN+SOC single point with independent-particle optics (40 atoms, 30 k-points, 810-point k-mesh for the optics, 220 empty bands): 1.7 h on 32 vCPUs (AMD EPYC).", "r²SCAN single point with independent-particle optics (40 atoms, 30 k-points, 810-point k-mesh for the optics, 110 empty bands): 6.8 min on 16 vCPUs (AMD EPYC).", "r²SCAN single point with independent-particle optics (40 atoms, 36 k-points, 110 empty bands): 17 min on 4 vCPUs (AMD EPYC).", "Together these used 59 vCPU-hours."]}}